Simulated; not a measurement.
{"material": "amorphous SiO₂/largely crystalline HfO₂ with an oxide layer of 75% Dy and 25% Sn", "family": "dipole layers between amorphous silica and largely crystalline hafnia", "design": {"dopant": "Dy", "codopant": "Sn", "share": 25}, "added_cations_1e14_per_cm2": {"Dy": 5.44, "Sn": 1.81}, "method": "Learned potentials made this structure. NEP89 quenched the two films, and PET-MAD relaxed them, and then, with every mass set to 25 u, melted the middle of the stack at 5000 K, held it at 3200 K for 4.5 ps, cooled it to 1400 K in 9 ps and then to 100 K, and relaxed it. r²SCAN in our DFT code at 500 eV (PAW, Γ point, dipole correction) then relaxed it for up to 12 steps, towards 0.12 eV/Å. Atoms tagged 0 stayed where the potentials put them, and those tagged 2 moved as one body. The undoped stacks' and crystalline oxides' values were calculated beforehand in our DFT code, with the same PAW files. A threshold shift is the vacuum step of a blank, which is the same stack with a layer of HfO₂, less this stack's. The learned potential is poor for open 4f shells, so it melted Y in place of Dy, and only the DFT relaxation tells the two apart. There Dy is trivalent, with its 4f electrons held in the core, so their levels are left out of the gap.", "check_against_measurements": "This method missed its check: for six elements, differences between mean shifts were 0.32 V off, where 0.25 was allowed and predicting no change gives 0.44. That supports a large change's direction, and not its size. The other quantities are unchecked. Measured with Dy alone, in other stacks: about −0.25 V from a 1 nm cap, of which an unknown share reached the interface (Van Elshocht et al., Journal of Vacuum Science and Technology B 27, 209, 2009). No measured shift was compared for Sn.", "limits": "There is no silicon channel, gate metal or fixed charge, and the layer was put at the interface by hand. The potentials have no explicit long-range electrostatics. PET-MAD's energies favour large dipoles more than r²SCAN's do, so it probably exaggerates differences between layers. The slab's free faces can set its gap. The melt's height is fixed by an assumed volume for each oxide, which the added thickness mostly repeats.", "note": "This is one small glass. Its step scatters from glass to glass by 0.6 to 1.2 V, depending on the layer, so only the mean of many is a prediction. A state's shares are as our DFT code divides it among the atoms, and another division would give other shares.", "caution": "Some of these results are doubtful; see the notes after them.", "zero_of_the_shifts": "The blank only adds HfO₂ to HfO₂, which should shift nothing, yet its vacuum step lies 0.26 ± 0.05 V from that of the stack with no layer, for an unknown cause. So the zero of these shifts is unsure by about that much, and those from the blank were mostly more negative than the measured ones. This layer's mean shift is negative from the blank and positive from the stack with no layer, so the calculation doesn't show which way it moves a threshold.", "threshold_shift_of_all_cells_V": {"mean": -0.245, "standard_error": 0.073, "cells": 123, "mean_from_the_stack_with_no_layer": 0.01}, "r2SCAN": {"vacuum_step_hafnia_less_silica_eV": -1.811, "slab_gap_eV": 2.495, "highest_filled_state_shares": {"Si": 0.02, "O": 0.96, "Hf": 0.0, "Dy": 0.01, "Sn": 0.0}, "lowest_empty_state_shares": {"Si": 0.04, "O": 0.55, "Hf": 0.02, "Dy": 0.03, "Sn": 0.36}, "threshold_shift_V": 0.206, "largest_force_left_eV_per_angstrom": 0.485, "dopants": {"Dy": {"effective_coordination_number": 5.52, "oxygen_bond_angstrom": 2.273, "share_of_its_oxygens_on_Si": 0.54, "share_of_its_oxygens_on_Hf": 0.58}, "Sn": {"effective_coordination_number": 4.53, "oxygen_bond_angstrom": 2.009, "share_of_its_oxygens_on_Si": 0.22, "share_of_its_oxygens_on_Hf": 0.67}}, "Si_O_Si_bridges": 40, "oxygens_on_one_Si": 16, "O_O_bonds": 0}, "structure_from_the_learned_potentials": {"cell_angstrom": [10.5, 10.5, 29.0], "elements": "Si Si O O Si O O Si O Si Si Si O O O O Si Si O O O O Si O O O O O Si O Si O O O O O Si O Si O Si O O O O O O O O O Si O Si Si Si Si O Si O O O O O Si Si O O O O O O Si O Hf O Hf O O O O O O O O O Hf O Hf Hf O O O O O O Hf Hf O Hf Hf O O O O O O Hf Hf O Hf Hf Hf O O Hf O Hf O O Hf O Hf O O Hf Hf O Hf O O O O O O Hf O O O O Hf O Hf O O O O O O O Dy Dy Sn O O Dy O O Dy O O Dy Dy O Sn O", "tags": "011000010001101000101101010110100101011010111000000101110001111011010101222121111121211212211212111121122221112122212222222212112221112211221111111111111111111111111", "positions_angstrom": [[4.136, 7.156, 6.223], [5.018, 1.565, 11.412], [9.276, 5.302, 10.644], [8.192, 3.64, 8.541], [0.783, 10.255, 5.875], [3.46, 0.611, 8.907], [5.888, 6.121, 8.442], [3.212, 7.909, 11.437], [10.328, 5.417, 7.82], [1.398, 2.364, 6.368], [1.23, 7.497, 5.794], [8.877, 8.424, 13.361], [7.409, 3.544, 10.971], [1.045, 3.868, 5.944], [2.6, 3.602, 10.403], [9.166, 0.664, 8.74], [3.33, 0.616, 7.3], [4.938, 7.411, 8.838], [2.3, 6.684, 12.001], [4.761, 0.127, 6.76], [7.326, 7.212, 10.961], [0.152, 3.594, 13.001], [5.347, 4.935, 7.42], [3.572, 0.825, 11.479], [4.253, 4.158, 8.329], [8.097, 9.642, 12.61], [7.31, 9.97, 6.976], [9.5, 7.526, 9.348], [7.496, 0.647, 12.74], [4.71, 5.647, 6.104], [8.691, 3.864, 10.054], [0.608, 2.029, 7.75], [0.932, 1.259, 5.24], [1.104, 0.794, 10.065], [3.703, 7.352, 7.782], [1.254, 6.266, 9.712], [5.804, 9.42, 7.044], [4.96, 4.768, 10.755], [9.469, 2.769, 13.704], [8.168, 1.87, 6.594], [10.477, 1.567, 9.19], [9.794, 10.191, 6.471], [5.323, 2.808, 12.49], [5.013, 2.361, 10.003], [2.458, 9.14, 10.621], [0.265, 6.257, 5.351], [1.03, 7.616, 7.424], [5.348, 8.243, 5.976], [2.071, 10.156, 6.893], [5.714, 8.797, 8.548], [7.937, 3.423, 6.968], [9.994, 2.857, 10.109], [8.584, 0.428, 7.218], [2.626, 0.213, 10.271], [4.079, 3.718, 9.852], [8.87, 6.974, 10.766], [6.418, 3.913, 6.791], [10.377, 4.962, 6.258], [2.784, 7.264, 5.366], [4.388, 7.383, 10.355], [2.102, 4.993, 18.642], [8.528, 3.832, 14.553], [3.666, 2.992, 17.989], [0.256, 6.779, 8.589], [6.063, 4.079, 11.701], [6.325, 0.629, 11.594], [2.973, 2.084, 6.67], [9.637, 7.582, 12.144], [0.846, 8.879, 5.024], [6.816, 0.9, 14.171], [8.918, 4.305, 6.013], [2.262, 3.692, 17.643], [3.713, 0.146, 23.912], [10.333, 7.143, 22.448], [6.199, 1.894, 22.148], [9.22, 5.258, 19.732], [6.197, 5.393, 22.156], [4.961, 7.03, 20.386], [4.78, 9.788, 15.482], [4.979, 5.461, 18.165], [4.552, 8.602, 18.336], [6.543, 7.967, 17.097], [0.948, 8.892, 22.156], [4.127, 8.425, 12.65], [0.945, 5.394, 22.162], [5.883, 0.907, 15.889], [8.595, 3.539, 18.245], [2.42, 1.894, 23.54], [1.008, 0.663, 18.497], [8.961, 3.642, 23.917], [8.922, 1.899, 21.953], [7.499, 5.334, 16.652], [9.528, 8.68, 17.709], [3.675, 1.901, 21.956], [5.085, 10.438, 20.271], [10.332, 3.643, 22.445], [4.45, 1.825, 19.521], [2.52, 7.159, 19.853], [8.68, 1.932, 19.638], [4.6, 7.984, 16.145], [6.198, 8.892, 22.153], [4.628, 3.706, 20.358], [9.971, 3.53, 20.37], [3.673, 8.891, 21.96], [3.711, 3.643, 23.915], [8.919, 5.392, 21.96], [2.419, 5.392, 23.545], [3.278, 9.066, 19.856], [1.41, 9.168, 18.996], [9.264, 9.009, 19.718], [2.419, 8.892, 23.544], [9.624, 0.126, 16.125], [8.962, 0.146, 23.907], [8.96, 7.143, 23.919], [7.668, 8.892, 23.541], [10.042, 7.141, 20.259], [10.336, 0.144, 22.44], [6.52, 3.642, 23.966], [3.67, 5.392, 21.959], [7.67, 1.894, 23.537], [3.71, 7.142, 23.913], [5.086, 0.144, 22.442], [6.522, 0.145, 23.966], [1.27, 3.642, 23.972], [3.661, 5.466, 19.841], [7.668, 5.392, 23.543], [7.264, 5.38, 19.483], [6.584, 3.943, 18.004], [1.273, 0.144, 23.966], [1.27, 7.145, 23.976], [6.52, 7.144, 23.969], [9.526, 1.105, 17.967], [10.488, 6.175, 15.552], [10.267, 0.3, 20.264], [5.082, 3.643, 22.441], [8.922, 8.889, 21.958], [2.77, 0.688, 19.532], [7.426, 0.034, 16.779], [0.948, 1.895, 22.153], [5.083, 7.141, 22.443], [5.117, 0.802, 17.826], [6.38, 9.891, 18.528], [7.379, 8.264, 19.565], [6.644, 2.386, 19.312], [2.677, 7.281, 16.399], [1.045, 2.678, 17.941], [9.609, 9.049, 14.704], [9.874, 1.809, 15.037], [8.682, 1.76, 12.651], [5.971, 7.359, 12.659], [1.142, 7.172, 18.077], [6.181, 6.927, 18.813], [1.853, 4.247, 16.159], [9.913, 5.796, 17.966], [9.904, 4.053, 16.442], [6.026, 2.982, 16.273], [6.411, 5.178, 12.794], [6.486, 4.662, 14.872], [0.975, 10.491, 16.654], [5.22, 6.617, 14.885], [8.652, 7.249, 16.2], [1.168, 4.891, 11.345], [7.779, 7.446, 14.072], [1.911, 5.984, 14.891], [7.826, 0.083, 19.715]]}, "structure_after_r2SCAN": {"cell_angstrom": [10.5, 10.5, 29.0], "elements": "Si Si O O Si O O Si O Si Si Si O O O O Si Si O O O O Si O O O O O Si O Si O O O O O Si O Si O Si O O O O O O O O O Si O Si Si Si Si O Si O O O O O Si Si O O O O O O Si O Hf O Hf O O O O O O O O O Hf O Hf Hf O O O O O O Hf Hf O Hf Hf O O O O O O Hf Hf O Hf Hf Hf O O Hf O Hf O O Hf O Hf O O Hf Hf O Hf O O O O O O Hf O O O O Hf O Hf O O O O O O O Dy Dy Sn O O Dy O O Dy O O Dy Dy O Sn O", "tags": "011000010001101000101101010110100101011010111000000101110001111011010101222121111121211212211212111121122221112122212222222212112221112211221111111111111111111111111", "positions_angstrom": [[4.136, 7.156, 6.223], [5.106, 1.53, 11.317], [9.304, 5.294, 10.56], [8.192, 3.64, 8.541], [0.783, 10.255, 5.875], [3.46, 0.611, 8.907], [5.888, 6.121, 8.442], [3.283, 7.9, 11.521], [10.328, 5.417, 7.82], [1.398, 2.364, 6.368], [1.23, 7.497, 5.794], [9.076, 8.41, 13.096], [7.459, 3.534, 10.992], [1.045, 3.868, 5.944], [2.614, 3.47, 10.305], [9.166, 0.664, 8.74], [3.33, 0.616, 7.3], [4.938, 7.411, 8.838], [2.442, 6.554, 12.357], [4.761, 0.127, 6.76], [7.366, 7.184, 10.822], [0.36, 3.532, 12.79], [5.347, 4.935, 7.42], [3.668, 0.773, 11.444], [4.253, 4.158, 8.329], [8.073, 9.559, 12.499], [7.31, 9.97, 6.976], [9.438, 7.524, 9.178], [7.698, 0.654, 12.437], [4.71, 5.647, 6.104], [8.71, 3.849, 10.026], [0.608, 2.029, 7.75], [0.932, 1.259, 5.24], [1.116, 0.749, 10.072], [3.703, 7.352, 7.782], [1.225, 6.407, 9.801], [5.804, 9.42, 7.044], [4.937, 4.705, 10.729], [9.645, 2.678, 13.379], [8.168, 1.87, 6.594], [10.502, 1.541, 9.178], [9.794, 10.191, 6.471], [5.359, 2.759, 12.401], [5.073, 2.316, 9.906], [2.469, 9.107, 10.751], [0.265, 6.257, 5.351], [1.03, 7.616, 7.424], [5.348, 8.243, 5.976], [2.071, 10.156, 6.893], [5.714, 8.797, 8.548], [7.937, 3.423, 6.968], [10.061, 2.893, 10.054], [8.584, 0.428, 7.218], [2.651, 0.182, 10.28], [4.106, 3.639, 9.809], [8.903, 6.958, 10.602], [6.418, 3.913, 6.791], [10.377, 4.962, 6.258], [2.784, 7.264, 5.366], [4.364, 7.348, 10.382], [2.815, 5.21, 17.937], [8.707, 3.772, 14.191], [4.115, 2.999, 17.536], [0.256, 6.779, 8.589], [6.073, 4.067, 11.668], [6.454, 0.62, 11.376], [2.973, 2.084, 6.67], [9.785, 7.639, 11.843], [0.846, 8.879, 5.024], [7.154, 1.211, 13.818], [8.918, 4.305, 6.013], [2.951, 3.935, 16.89], [4.486, 0.24, 23.366], [11.106, 7.237, 21.902], [6.972, 1.988, 21.602], [9.914, 5.314, 19.214], [6.97, 5.487, 21.609], [5.698, 7.111, 19.791], [5.33, 9.992, 15.03], [5.612, 5.561, 17.649], [4.93, 8.778, 17.826], [7.044, 8.202, 16.664], [1.721, 8.986, 21.61], [4.193, 8.37, 12.742], [1.718, 5.488, 21.616], [6.397, 1.113, 15.589], [9.166, 3.593, 17.855], [3.193, 1.988, 22.994], [1.696, 0.9, 17.897], [9.734, 3.736, 23.371], [9.695, 1.993, 21.407], [8.05, 5.51, 16.418], [10.16, 8.803, 17.151], [4.448, 1.995, 21.41], [5.707, 10.513, 19.784], [11.106, 3.738, 21.899], [5.002, 1.9, 19.076], [3.148, 7.276, 19.42], [9.356, 1.966, 19.233], [4.997, 8.286, 15.804], [6.971, 8.987, 21.607], [5.465, 3.851, 19.7], [10.763, 3.615, 19.804], [4.446, 8.986, 21.414], [4.484, 3.737, 23.369], [9.692, 5.486, 21.414], [3.192, 5.486, 22.999], [3.812, 9.218, 19.398], [1.938, 9.334, 18.479], [10.006, 9.128, 19.213], [3.192, 8.986, 22.997], [10.145, 0.095, 15.771], [9.734, 0.24, 23.361], [9.733, 7.237, 23.372], [8.441, 8.986, 22.995], [10.776, 7.211, 19.679], [11.109, 0.238, 21.894], [7.293, 3.736, 23.42], [4.443, 5.486, 21.412], [8.443, 1.988, 22.991], [4.483, 7.236, 23.367], [5.859, 0.238, 21.896], [7.296, 0.239, 23.42], [2.043, 3.736, 23.426], [4.328, 5.627, 19.303], [8.441, 5.486, 22.997], [7.94, 5.429, 19.133], [7.122, 3.954, 17.845], [2.046, 0.238, 23.42], [2.043, 7.239, 23.43], [7.293, 7.238, 23.423], [10.213, 1.214, 17.528], [11.041, 6.046, 14.872], [10.964, 0.455, 19.752], [5.855, 3.737, 21.895], [9.695, 8.984, 21.412], [3.32, 0.798, 19.148], [7.979, 0.224, 16.416], [1.721, 1.989, 21.607], [5.856, 7.235, 21.896], [5.622, 0.834, 17.444], [7.006, 9.971, 18.134], [8.143, 8.288, 18.992], [7.286, 2.266, 18.888], [2.998, 7.586, 15.772], [1.605, 3.008, 16.96], [9.958, 9.049, 14.318], [10.132, 1.787, 14.696], [9.023, 1.602, 12.258], [6.168, 7.448, 12.574], [1.754, 7.275, 17.684], [6.96, 6.931, 18.23], [3.091, 4.574, 15.351], [10.537, 5.876, 17.399], [10.268, 4.022, 15.948], [6.539, 3.133, 16.078], [6.396, 5.23, 12.697], [6.82, 4.882, 14.761], [1.573, 10.642, 16.12], [5.527, 6.763, 14.683], [9.294, 7.248, 15.822], [1.16, 4.739, 11.15], [8.125, 7.324, 13.862], [2.446, 6.262, 14.386], [8.528, 0.098, 19.276]]}, "notes_on_the_results": {"known_limit": "Where our DFT code holds a lanthanide's 4f shell in the core, it uses pslibrary's PAW files with an added f projector. That projector was set by agreement with VASP, so a repeat in VASP isn't wholly independent. "}, "run_times": ["melt and quench of 2 cells with the learned potential PET-MAD, 64 runs (165 atoms): 2,145 to 5,283 s each on 4 vCPUs (AMD EPYC, Intel Xeon).", "r²SCAN relaxation in our DFT code, 126 runs (165 atoms): 118 to 1,327 s each on 16 vCPUs (AMD EPYC, Intel Xeon).", "HSE06 single point in our DFT code, 4 runs (165 atoms): 868 to 1,175 s each on 16 vCPUs (AMD EPYC, Intel Xeon)."]}